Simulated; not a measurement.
{"formula": "Co3Rh", "space_group": "P6_3/mmc", "property": "optical response and colour of a metal", "method": {"name": "r²SCAN", "program": "dft", "known_error": "In our tests on 21 metals, its reflectance near 633 nm missed the measured one by 4 percentage points in the median, but by 19 to 28 in copper, TiN and AuAl₂, and in an earlier test by 38 in VN."}, "notes": ["The spectrum is that of independent particles, without local fields or spin–orbit coupling. The free electrons' damping isn't calculated, but taken as 0.1 eV. The transitions between bands are smeared by 0.1 eV, and their lifetimes, which would smooth peaks and dips, are left out.", "A reflectance is a flat surface's at normal incidence, and the colour is that of its mirror reflection in daylight. They and ε are means over polarisations. The film is free-standing and has that mean ε, and the sunlight is AM1.5G. The sphere is far smaller than the wavelength, and a value for a range is a mean over photon energy.", "These are the figures of the magnetic order that is given, and can change much with that order. The plasma energy and colour can be far off if the moments are false.", "The lowest plasmon is taken as the first energy at which ε₁ rises through zero with an ε₂ under 2, or under 5 if that zero is sharp. The strongest peak of energy loss can lie far higher. Over 8 eV ε₁ often grazes zero, so the plasmon can be many eV wide, and another zero could have counted. Its energy hasn't been tested against measurement.", "The remaining notes are on the crystal's structure and ground state.", "r²SCAN puts the magnetic metals Cr, Fe and Co too low in energy beside many of their compounds, so one that has been made can seem unstable, most of all where that element is among its competing phases.", "r²SCAN can give a metal moments that are too large, or that the real one lacks, and can choose the wrong order."], "caution": "The crystal's structure or ground state is in some doubt; see the notes after the results.", "values": {"unscreened_plasma_energy_of_free_electrons_eV": 5.59, "least_unscreened_plasma_energy_over_polarisations_eV": 5.38, "polarisation_of_plasmon_and_onset": "none, as they are those of the mean ε", "lowest_plasmon_eV": 8.96, "interband_onset_eV": null, "reflectance_percent": {"450 nm": 69, "550 nm": 70, "633 nm": 68, "650 nm": 68}, "permittivity_at_633_nm": {"ε1": -8.3, "ε2": 41}, "interband_ε2": {"0.5 eV": 47, "0.75 eV": 31, "1 eV": 28, "1.25 eV": 39, "1.5 eV": 54, "2 eV": 40, "3 eV": 16, "5 eV": 6.1}, "plasmonic_quality_−ε1/ε2_at_633_nm": 0.2, "colour_CIELAB": {"L*": 87, "a*": -1, "b*": 0, "C*": 1}, "sunlight_absorbed_by_an_opaque_piece_percent": 32, "daylight_through_a_10_nm_film_percent": 11, "width_of_hyperbolic_range_eV": 0.0, "absorption_of_a_small_sphere_in_water_um2_per_um3": {"400 to 700 nm": 9.2, "700 to 1350 nm": 3.1}, "mean_interband_ε2_from_800_to_2500_nm": 37}, "structure": {"cell": {"a": 5.128, "c": 4.087}, "sites": [["Co", "6h", 0.8391, 0.6782, 0.25], ["Rh", "2c", "1/3", "2/3", 0.25]], "relaxed_in": "r²SCAN", "starting_structure": "a calculated one from the Open Quantum Materials Database"}, "ground_state": {"method": "r²SCAN", "program": "dft", "energy_above_hull_meV_per_atom": 19, "magnetic_order": "ferromagnetic"}, "notes_on_the_results": {"notes": ["The free electrons' plasma energy is 5.59 eV (5.4 across c and 6.0 along c). The mean ε₁ first rises through zero at 1.02 eV, but with an ε₂ of 31 that is too damped to count as a plasmon. The lowest zero that is sharp, or has little loss, is the plasmon at 8.96 eV.", "Up to 8 eV, the mean ε₂ of the transitions between bands has local peaks of 54 at 1.5 eV and 4.3 at 7.3 eV. It is already over 1 at 0.3 eV, the lowest energy that is looked at, so no onset is given. A clear window, in which it stays under 1 just above the plasmon, is looked for only where the plasmon lies under 5 eV.", "The absorption of a small sphere of it in water has no strong, clear peak between 0.5 and 5 eV, but rises to 84 μm² per μm³ by 5 eV. The sphere's plasmon needs ε₁ near −3.5 and a small ε₂.", "From 0.98 eV to 1.17 eV, ε₁ is negative for one polarisation and positive for another, and that is the widest of several such stretches. But to count as hyperbolic it has to be larger in size than ε₂ in both, and no such range is 0.05 eV wide. Within that stretch it comes nearest at 1.04 eV, where ε is 7.3 + 28i across c and −9.7 + 36i along c.", "The remaining notes are on the crystal's structure and ground state.", "The ground state leaves out spin–orbit coupling, which is strong on Rh, and can change or remove the moments, and with them the order and any gap."]}, "run_times": {"this_property": ["r²SCAN single point with independent-particle optics (8 atoms, 1,200 k-points, 147 bands, k·p interpolation between the k-points, spin-polarised): 3.9 min on 4 vCPUs (AMD EPYC)."]}}